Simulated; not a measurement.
{"formula": "LaCu2Ge3", "space_group": "I4/mmm", "property": "relaxed structure and formation energy", "method": {"name": "r²SCAN", "program": "dft", "known_error": "On alloys and other crystals with few anions or none in our tests, it missed measured formation enthalpies by 0.05 eV per atom and volumes by 1.5% on average. Its competing phases and elements may have used any of our builds. Put on one zero, their energies agreed within 0.13 meV per atom in nine of ten, but about one magnetic run in fifty ended in another state."}, "notes": ["A learned potential took the relaxation's first steps, and DFT finished it. No distortion of lower symmetry was looked for, except any that an order of spins or orbitals brings, so the crystal may be unstable against one.", "The hull is built from a list of measured and predicted phases of these elements, in the same method. Most of those were relaxed by a learned potential and then loosely by DFT, which in a few left the potential's cell as it was.", "In our tests the cohesive energies of 22 transition metals missed by 0.4 eV per atom on average, and a compound carries its elements' errors in proportion.", "The states at the Fermi level are averaged over about 0.1 eV.", "A label such as Cu1 counts that element's sites, in the structure's order.", "The formation energy is relative to double hcp La, fcc Cu and diamond Ge.", "Our list of phases has no other structure of this formula, so none was compared."], "structure": {"cell": {"a": 4.213, "c": 24.892}, "sites": [["La", "4e", 0, 0, 0.1507], ["Cu", "4d", 0, 0.5, 0.25], ["Cu", "4e", 0, 0, 0.4013], ["Ge", "4e", 0, 0, 0.3031], ["Ge", "8g", 0, 0.5, 0.0494]], "relaxed_in": "r²SCAN", "before_relaxation": {"source": "a calculated one from the Alexandria database", "space_group": "I4/mmm", "cell": {"a": 4.233, "c": 25.164}, "sites": [["La", "4e", 0, 0, 0.1506], ["Cu", "4d", 0, 0.5, 0.25], ["Cu", "4e", 0, 0, 0.4002], ["Ge", "4e", 0, 0, 0.3032], ["Ge", "8g", 0, 0.5, 0.0496]]}}, "values": {"formation_energy_eV_per_atom": -0.431, "energy_above_hull_meV_per_atom": 70, "cohesive_energy_eV_per_atom": 4.32, "band_gap_eV": 0.0, "states_at_fermi_level_per_eV_per_atom": 0.29, "unenhanced_sommerfeld_coefficient_mJ_per_K2_per_mol_of_atoms": 0.69, "density_g_per_cm3": 7.27, "volume_Å3_per_atom": 18.41, "magnetic_order": "none", "dimensions_of_bonding": 3, "is_polar": false, "nearest_neighbours_Å": {"Cu–Ge": 2.44, "La–Ge": 3.19}, "neighbours": {"La": "8 Ge (4 at 3.19 and 4 at 3.29 Å) and 8 Cu at 3.25 Å [1 more Ge at 3.79 Å]", "Cu1": "4 Ge at 2.49 Å, 4 Cu at 2.98 Å and 4 La at 3.25 Å", "Cu2": "5 Ge at 2.44 Å and 4 La at 3.25 Å", "Ge1": "5 Cu (1 at 2.44 and 4 at 2.49 Å) and 4 La at 3.19 Å [1 more La at 3.79 Å]", "Ge2": "2 Cu at 2.44 Å, 1 Ge at 2.46 Å and 2 La at 3.29 Å [4 more Ge at 2.98 Å]"}, "lowest_mixture_of_other_formulas": [{"formula": "LaCu2Ge2", "space_group": "I4/mmm", "share_of_atoms": 0.833, "formation_energy_eV_per_atom": -0.601, "structure_is_from": "the Materials Project"}, {"formula": "Ge", "share_of_atoms": 0.167}], "energy_above_that_mixture_meV_per_atom": 70}, "notes_on_the_results": {"notes": ["The relaxed crystal is itself among the listed phases, one from Alexandria.", "No lower state came from starting with parallel spins."]}, "run_times": {"relaxation_and_ground_state": ["The learned potential PET-MAD, first guess at the structure, which DFT may not use (12 atoms): 14 s on 4 vCPUs (AMD EPYC).", "r²SCAN single point, 5 runs (12 atoms): from 13 s (144 k-points, light settings) to 29 s (400 k-points) on 4 vCPUs (Intel Xeon), summing to 1.8 min.", "r²SCAN relaxation (12 atoms, 243 k-points, 5 steps): 5 s on 16 vCPUs (AMD EPYC).", "r²SCAN single point with band energies (12 atoms, 200 k-points, bands at 106 k-points): 15 s on 16 vCPUs (Intel Xeon).", "Together these used 13 vCPU-minutes."]}}